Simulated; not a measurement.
{"formula": "Co3InN", "space_group": "Pm-3m", "property": "magnetic moments under pressure", "method": {"name": "r²SCAN, from cells of slightly less and more volume with the shape and atoms relaxed, at 0 K", "program": "dft", "known_error": "In our tests of r²SCAN on three strongly magnetic metals, the net moment's fall with pressure was within 12% of the measured one in two of them, but three times too small in YFe₂, and in 29 crystals whose d ln m/d ln V was 1 or more, another meta-GGA found no magnetic order in half, and typically differed by a factor of two in the rest."}, "notes": ["The remaining notes are on the crystal's structure and ground state.", "r²SCAN can give a metal moments that are too large, or that the real one lacks, and can choose the wrong order.", "r²SCAN puts the magnetic metals Cr, Fe and Co too low in energy beside many of their compounds, so this crystal's energy above the hull may be too high."], "values": {"log_moment_slope_with_log_volume": 0.98, "hydrostatic_bulk_modulus_GPa": 211}, "structure": {"cell": {"a": 3.821}, "sites": [["Co", "3c", 0, 0.5, 0.5], ["In", "1a", 0, 0, 0], ["N", "1b", 0.5, 0.5, 0.5]], "relaxed_in": "r²SCAN", "starting_structure": "a calculated one from the Materials Project"}, "ground_state": {"method": "r²SCAN", "program": "dft", "energy_above_hull_meV_per_atom": 41, "magnetic_order": "ferromagnetic"}, "notes_on_the_results": {"notes": ["With 2% less and more volume (steps of 0.02 in ln V), and the shape and atoms relaxed, in the same magnetic order, the pressure changes by +4.38 and −4.04 GPa, which is a bulk modulus of 211 GPa.", "The integral of the spin density's size, which is 0.78 μB per atom, changes by −2.12% when squeezed and by +1.78% when stretched, so d ln m/d ln V is 0.98. The net moment changes by −0.065 and +0.048 μB per formula unit."]}, "run_times": {"this_property": ["r²SCAN relaxation in a fixed cell, 3 runs (5 atoms, 1,458 k-points, spin-polarised, 1 step): 10 to 11 s each on 4 vCPUs (AMD EPYC), summing to 31 s."]}}